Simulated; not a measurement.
{"formula": "CsAuS", "space_group": "Cmcm", "property": "relaxed structure and formation energy", "method": {"name": "r²SCAN+rVV10", "program": "our DFT code", "known_error": "On compounds with a large volume per atom in our tests, it missed measured formation enthalpies by 0.06 eV per atom and volumes by 1.7% on average. Its competing phases and elements may have used one too. Put on one zero, their energies agreed within 0.13 meV per atom in nine of ten, but about one magnetic run in fifty ended in another state."}, "notes": ["A learned potential took the relaxation's first steps, and DFT finished it. No distortion of lower symmetry was looked for, except any that an order of spins or orbitals brings, so the crystal may be unstable against one.", "The values with spin–orbit coupling rest on a further run, with no atom moved. All the others leave it out. In our tests on six compounds, our DFT code and VASP differed by 0.01 eV per atom on average in the coupling's effect on the formation energy.", "The hull is built from a list of measured and predicted phases of these elements, in the same method. Most of those were relaxed by a learned potential and then loosely by DFT, which in a few left the potential's cell as it was.", "In our tests the cohesive energies of 22 transition metals missed by 0.4 eV per atom on average, and a compound carries its elements' errors in proportion.", "The formation energy is relative to bcc Cs, fcc Au and orthorhombic S₈.", "The gap in r²SCAN+rVV10 is typically 20 to 30% too narrow, by our tests.", "With spin–orbit coupling a gap in r²SCAN+rVV10 is usually too narrow, so it needn't be nearer the real one than the gap without."], "structure": {"cell": {"a": 6.92, "b": 8.431, "c": 6.633}, "sites": [["Cs", "4c", 0, 0.377, 0.25], ["Au", "4a", 0, 0, 0], ["S", "4c", 0, 0.8076, 0.25]], "relaxed_in": "r²SCAN+rVV10", "before_relaxation": {"source": "a calculated one from the Materials Project", "space_group": "Cmcm", "cell": {"a": 7.066, "b": 8.543, "c": 6.782}, "sites": [["Cs", "4c", 0, 0.3734, 0.25], ["Au", "4a", 0, 0, 0], ["S", "4c", 0, 0.8149, 0.25]]}}, "values": {"formation_energy_eV_per_atom": -0.89, "energy_above_hull_meV_per_atom": 0, "cohesive_energy_eV_per_atom": 3.45, "band_gap_eV": 2.12, "gap_is_direct": false, "least_direct_gap_eV": 2.3, "density_g_per_cm3": 6.21, "volume_Å3_per_atom": 32.25, "magnetic_order": "none", "formation_energy_with_spin_orbit_eV_per_atom": -0.879, "band_gap_with_spin_orbit_eV": 1.97, "least_direct_gap_with_spin_orbit_eV": 2.2, "dimensions_of_bonding": 3, "is_polar": false, "nearest_neighbours_Å": {"Au–S": 2.32, "Cs–S": 3.51}, "neighbours": {"Cs": "5 S (2 at 3.51, 1 at 3.63 and 2 at 3.66 Å) and 2 Au at 3.59 Å", "Au": "2 S at 2.32 Å (180° apart)", "S": "2 Au at 2.32 Å (91° apart) and 5 Cs (2 at 3.51, 1 at 3.63 and 2 at 3.66 Å) [distorted SAu₂Cs₅ pentagonal bipyramid]"}, "shortest_distances_of_other_pairs_Å": {"Au–Au": 3.32, "Cs–Cs": 3.91}, "lowest_mixture_of_other_formulas": [{"formula": "Cs4Au6S5", "space_group": "P31m", "share_of_atoms": 0.714, "formation_energy_eV_per_atom": -0.742, "structure_is_from": "the Materials Project"}, {"formula": "Cs3AuS2", "space_group": "R-3c", "share_of_atoms": 0.286, "formation_energy_eV_per_atom": -1.131, "structure_is_by_analogy": true}], "energy_above_that_mixture_meV_per_atom": -37}, "notes_on_the_results": {"notes": ["Learned potentials relaxed some other structures of this formula and put them higher, and DFT didn't calculate them, so one may still be lower. The nearest are in space groups Pnma and Pmma, and are estimated to lie about 25 and 30 meV per atom higher.", "The relaxed crystal is itself among the listed phases, one from the Materials Project, and the Materials Project or the COD lists a sample in its space group.", "No moments survive from a start with parallel spins.", "The band gap is indirect, from the zone-boundary point k = (0, 1, 0) to a point near k = (0, 0.07, 0). The least direct gap lies at the zone-boundary point k = (0, 1, 0). Here k is in the reciprocal axes of the conventional cell."]}, "run_times": {"relaxation_and_ground_state": ["Our DFT code, r²SCAN+rVV10 single point, 3 runs (6 atoms): from 6 s (32 k-points) to 10 s (192 k-points) on 4 vCPUs (AMD EPYC), summing to 26 s.", "Our DFT code, r²SCAN+rVV10 relaxation (6 atoms, 60 k-points, 6 steps): 11 s on 4 vCPUs (AMD EPYC).", "Our DFT code, r²SCAN+rVV10 single point with band energies, 4 runs (6 atoms, 60 k-points): from 6 s (bands at 8 k-points) to 11 s (bands at 76 k-points) on 4 vCPUs (AMD EPYC), summing to 31 s.", "Our DFT code, r²SCAN+rVV10+SOC single point with band energies (6 atoms, 32 k-points, bands at 12 k-points): 8 s on 4 vCPUs (AMD EPYC).", "Our DFT code, r²SCAN+rVV10+SOC single point with band energies (6 atoms, 32 k-points, with a search for the band edges over many further k-points): 8 s on 16 vCPUs (AMD EPYC).", "Together these used 7.2 vCPU-minutes."]}}